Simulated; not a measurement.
{"series": "recombinative desorption, as the site's atoms change (reaction: I* + H* → HI(g); crystal: Si; face: (001)-2×1; cover of the other sites: none; site: the two atoms of one dimer)", "what_changes": "the site's atoms", "about": "These values are gathered from the members' own records, and the series may have further members that aren't given here. A pair of members is compared in the methods that have both. The methods disagree on it if two put it in opposite orders, each by more than any stated margin, and it's otherwise too close to tell if one is within that margin. Signs are counted likewise. A percentage is null where the mean size is within the margin. Agreement between methods doesn't show that they're right.", "quantities": [{"quantity": "the largest rise on the whole way from the reactants to the products, any desorption included, in eV", "methods_and_checks": ["Plane-wave PAW DFT on slabs in the DFT code, with no zero-point terms. A learned potential proposed the structures, r²SCAN+rVV10 converged them, and any other method is a single point on those. This sort of step missed our check against measurements. Against 6 measured barriers to the desorption of H₂ from Si, Ge and diamond, and of HCl and HBr from Ge, with zero-point terms added and the lowest of our mechanisms for each, r²SCAN+rVV10 was off by 0.33 eV on average (15% of their mean size), and too high in 4. On the same structures the error was 0.34 eV (15%) in HSE06-D3(BJ), 0.43 eV (19%) in rev-vdW-DF2, 0.49 eV (21%) in RPBE. Of 8 differences over 0.3 eV between those cases, r²SCAN+rVV10 had the right sign in 8, and was off by 0.63 eV (39%) on average. Most of the references rest on desorption peaks with an assumed prefactor, and are uncertain by about 15%. The largest misses, on diamond, are each for one mechanism. RPBE has no dispersion term, so can put a state that dispersion binds, as it does a large adsorbed molecule, far too high. The methods' agreement is therefore also counted without it."], "members": [{"member": "at the two atoms of one dimer (Ge–I and Ge–H)", "r²SCAN+rVV10": 2.31, "HSE06-D3(BJ)": 2.38, "rev-vdW-DF2": 1.98, "RPBE": 1.55}, {"member": "at the two atoms of one dimer (Si–I and Ge–H)", "note": "No saddle was found.", "r²SCAN+rVV10": 2.59, "HSE06-D3(BJ)": 2.64, "rev-vdW-DF2": 2.26, "RPBE": 1.86}, {"member": "at the two atoms of one dimer (Si–I and Si–H)", "note": "No saddle was found.", "r²SCAN+rVV10": 3.04, "HSE06-D3(BJ)": 3.09, "rev-vdW-DF2": 2.77, "RPBE": 2.35}], "agreement": {"margin": 0.03, "all methods but RPBE": {"on_each_member's_sign": {"agree": 3, "disagree": 0}, "on_each_pair's_order": {"agree": 3, "disagree": 0}}, "all methods": {"on_each_member's_sign": {"agree": 3, "disagree": 0}, "on_each_pair's_order": {"agree": 3, "disagree": 0}}, "HSE06-D3(BJ) against r²SCAN+rVV10": {"on_each_member's_sign": {"agree": 3, "disagree": 0}, "on_each_pair's_order": {"agree": 3, "disagree": 0}, "mean_difference": 0.0567, "mean_absolute_difference_as_percent_of_the_mean_size": 2.1, "mean_absolute_difference_in_changes_between_members_as_percent_of_their_mean_size": 2.7}, "rev-vdW-DF2 against r²SCAN+rVV10": {"on_each_member's_sign": {"agree": 3, "disagree": 0}, "on_each_pair's_order": {"agree": 3, "disagree": 0}, "mean_difference": -0.31, "mean_absolute_difference_as_percent_of_the_mean_size": 11.7, "mean_absolute_difference_in_changes_between_members_as_percent_of_their_mean_size": 8.2}, "RPBE against r²SCAN+rVV10": {"on_each_member's_sign": {"agree": 3, "disagree": 0}, "on_each_pair's_order": {"agree": 3, "disagree": 0}, "mean_difference": -0.727, "mean_absolute_difference_as_percent_of_the_mean_size": 27.5, "mean_absolute_difference_in_changes_between_members_as_percent_of_their_mean_size": 9.6}}}, {"quantity": "the reaction energy, in eV", "methods_and_checks": ["Plane-wave PAW DFT on slabs in the DFT code, with no zero-point terms. A learned potential proposed the structures, r²SCAN+rVV10 converged them, and any other method is a single point on those. This sort of step missed our check against measurements. Against 6 measured barriers to the desorption of H₂ from Si, Ge and diamond, and of HCl and HBr from Ge, with zero-point terms added and the lowest of our mechanisms for each, r²SCAN+rVV10 was off by 0.33 eV on average (15% of their mean size), and too high in 4. On the same structures the error was 0.34 eV (15%) in HSE06-D3(BJ), 0.43 eV (19%) in rev-vdW-DF2, 0.49 eV (21%) in RPBE. Of 8 differences over 0.3 eV between those cases, r²SCAN+rVV10 had the right sign in 8, and was off by 0.63 eV (39%) on average. Most of the references rest on desorption peaks with an assumed prefactor, and are uncertain by about 15%. The largest misses, on diamond, are each for one mechanism. RPBE has no dispersion term, so can put a state that dispersion binds, as it does a large adsorbed molecule, far too high. The methods' agreement is therefore also counted without it."], "members": [{"member": "at the two atoms of one dimer (Ge–I and Ge–H)", "r²SCAN+rVV10": 2.31, "HSE06-D3(BJ)": 2.38, "rev-vdW-DF2": 1.98, "RPBE": 1.55}, {"member": "at the two atoms of one dimer (Si–I and Ge–H)", "r²SCAN+rVV10": 2.59, "HSE06-D3(BJ)": 2.64, "rev-vdW-DF2": 2.26, "RPBE": 1.86}, {"member": "at the two atoms of one dimer (Si–I and Si–H)", "r²SCAN+rVV10": 3.04, "HSE06-D3(BJ)": 3.09, "rev-vdW-DF2": 2.77, "RPBE": 2.35}], "agreement": {"margin": 0.03, "all methods but RPBE": {"on_each_member's_sign": {"agree": 3, "disagree": 0}, "on_each_pair's_order": {"agree": 3, "disagree": 0}}, "all methods": {"on_each_member's_sign": {"agree": 3, "disagree": 0}, "on_each_pair's_order": {"agree": 3, "disagree": 0}}, "HSE06-D3(BJ) against r²SCAN+rVV10": {"on_each_member's_sign": {"agree": 3, "disagree": 0}, "on_each_pair's_order": {"agree": 3, "disagree": 0}, "mean_difference": 0.0567, "mean_absolute_difference_as_percent_of_the_mean_size": 2.1, "mean_absolute_difference_in_changes_between_members_as_percent_of_their_mean_size": 2.7}, "rev-vdW-DF2 against r²SCAN+rVV10": {"on_each_member's_sign": {"agree": 3, "disagree": 0}, "on_each_pair's_order": {"agree": 3, "disagree": 0}, "mean_difference": -0.31, "mean_absolute_difference_as_percent_of_the_mean_size": 11.7, "mean_absolute_difference_in_changes_between_members_as_percent_of_their_mean_size": 8.2}, "RPBE against r²SCAN+rVV10": {"on_each_member's_sign": {"agree": 3, "disagree": 0}, "on_each_pair's_order": {"agree": 3, "disagree": 0}, "mean_difference": -0.727, "mean_absolute_difference_as_percent_of_the_mean_size": 27.5, "mean_absolute_difference_in_changes_between_members_as_percent_of_their_mean_size": 9.6}}}]}